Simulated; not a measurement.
{"formula": "Be4B", "space_group": "P4/nmm", "property": "the bulk modulus, at the volume where the RPA's energy is least", "method": {"name": "the RPA on the bulk modulus, starting from the crystal as relaxed in r²SCAN", "program": "our DFT code", "by_quantity": ["bulk modulus: RPA"], "in_general": "Exact exchange plus correlation in the random-phase approximation (RPA), on r²SCAN's orbitals, at five volumes, without vibrations. The ground state's own method gives the curve's shape. Against measurements listed by Goldzak et al. (2022) and Levämäki et al. (2014), it missed on average by 2% for seven simple insulators, 4% for ten nonmagnetic transition metals and 7% for five soft metals. r²SCAN missed by 3, 8 and 6%. VASP gives the exchange and correlation energies, or our DFT code for a soft metal, and in a check the other repeats them. Our own scripts choose the cells, combine and extrapolate the runs, and fit the curve.", "caveats": ["The error is judged from the energies' scatter and their changes with the settings, and from the error of the volume, on which a modulus depends steeply. It leaves out the RPA's own error."]}, "notes": ["The error is judged from the energies' scatter and their changes with the settings, and from the error of the volume, on which a modulus depends steeply. It leaves out the RPA's own error. The calculations went as far as 50 k-points."], "values": {"bulk_modulus_by_the_RPA_in_GPa": 139}, "structure": {"origin_choice": 2, "cell": {"a": 3.349, "c": 6.998}, "sites": [["Be", "2a", 0.75, 0.25, 0], ["Be", "2c", 0.25, 0.25, 0.4809], ["Be", "4f", 0.75, 0.25, 0.3051], ["B", "2c", 0.25, 0.25, 0.1693]], "relaxed_in": "r²SCAN", "starting_structure": "a measured one from the Crystallography Open Database"}, "notes_on_the_results": {"notes": ["Our DFT code calculated the energy by the RPA, with exact exchange, on r²SCAN's orbitals, at 6.42, 6.93, 7.46, 8.05 and 8.67 Å³ per atom. The cell's shape changes as it does under a slight pressure in r²SCAN. At each volume, r²SCAN relaxed the atoms.", "Bulk modulus by the RPA: 139 ± 8 GPa, at zero pressure and without vibrations. That is at 7.83 Å³ per atom, where its energy is least.", "From the same cells r²SCAN gives 140 GPa, at its own 7.85 Å³ per atom. The two methods' own moduli differ by no more than the error, so this doesn't settle which is the larger.", "At those volumes the RPA's energy lies 144, 52, 6, 0 and 32 meV per atom above the lowest of them, and r²SCAN's figures are 148, 55, 7, 0 and 31.", "r²SCAN's curve is scaled and tilted to fit the RPA's energies, which scatter about it by 0.1 meV per atom. The symmetry is kept, so nothing here tests whether the crystal is stable."], "on_the_method": {"uncertainty_of_the_calculation": {"bulk modulus": "8 GPa"}}}, "run_times": {"this_calculation": ["Our DFT code, r²SCAN relaxation in a fixed cell, 10 runs (10 atoms, 1,152 k-points): from 3 s (1 step) to 8 s (3 steps) on 16 vCPUs (AMD EPYC), summing to 53 s.", "Our DFT code, RPA@r²SCAN total energy at reduced cutoffs with its ground state, 10 runs (10 atoms, 200 eV response cutoff): from 77 s (32 k-points, 146 empty bands) to 4.6 min (50 k-points, 157 empty bands) on 16 vCPUs, summing to 28 min.", "Our DFT code, r²SCAN single point, 5 runs (10 atoms, 1,575 k-points, 800 eV cutoff): 13 to 17 s each on 4 vCPUs (Intel Xeon), summing to 79 s.", "Our DFT code, RPA@r²SCAN total energy with its ground state, 5 runs (10 atoms, 32 k-points, 400 eV response cutoff): from 3.8 min (413 empty bands) to 11 min (557 empty bands) on 16 vCPUs (AMD EPYC), summing to 34 min.", "Together these used 17 vCPU-hours."]}}